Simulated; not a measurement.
{"formula": "RbIn2NpCl6", "space_group": "R3", "property": "electric field gradients and quadrupole couplings", "method": {"name": "r²SCAN+U (U = 1 eV on Np)", "program": "dft", "known_error": "In our tests on 74 crystals, none a known magnet or with a U, 83 quadrupole couplings lay typically 10% from the measured ones, but small ones can be far off, and in four salts with nearly degenerate d orbitals Fe's Mössbauer splittings were mostly 1.6 to 3 times too large."}, "notes": ["The gradients are for atoms at rest. Vzz is the tensor's principal value of largest size. A coupling is the size of eQVzz/h, for the isotope's tabulated quadrupole moment Q (Stone, IAEA, INDC(NDS)-0833, 2021). A site's number counts its element's sites in the structure's order.", "Spin–orbit coupling is left out, which can move the gradients at and beside In and Np. In our tests it moved some heavy elements' by next to nothing, and Bi's in Bi₂Se₃ by over half.", "The gradients are those of the magnetic state, whose order, uneven filling of the orbitals or slight distortion can give a site a gradient or an asymmetry that the structure's symmetry forbids. Where it makes a site's atoms differ, the largest is given. An NQR line leaves out the hyperfine field of that order, which would split it.", "The remaining notes are on the crystal's structure and ground state.", "The ground state's moments on neptunium are the spins alone, without the orbital moments that spin–orbit coupling brings. The real moments on neptunium, and their order, may be quite different, or they may vanish.", "r²SCAN+U can choose the wrong magnetic order, or give one to a crystal that really has none."], "caution": "Some of these results are doubtful; see the notes after them.", "values": {"sites": {"Rb": {"Vzz_1e21_V_per_m2": 2.77, "asymmetry": 0.0, "isotope": "87Rb", "quadrupole_coupling_size_MHz": 8.94, "highest_NQR_line_MHz": 4.47}, "In1": {"Vzz_1e21_V_per_m2": 0.99, "asymmetry": 0.0, "isotope": "115In", "quadrupole_coupling_size_MHz": 18.5, "highest_NQR_line_MHz": 3.08}, "In2": {"Vzz_1e21_V_per_m2": -3.85, "asymmetry": 0.0, "isotope": "115In", "quadrupole_coupling_size_MHz": 72.0, "highest_NQR_line_MHz": 12.0}, "Np": {"Vzz_1e21_V_per_m2": null}, "Cl1": {"Vzz_1e21_V_per_m2": 2.37, "asymmetry": 0.83, "Vzz_axis": "at 16° to its shortest bond (to Np)", "isotope": "35Cl", "quadrupole_coupling_size_MHz": 4.69, "highest_NQR_line_MHz": 2.6}, "Cl2": {"Vzz_1e21_V_per_m2": -3.21, "asymmetry": 0.42, "Vzz_axis": "at 89° to its shortest bond (to Np)", "isotope": "35Cl", "quadrupole_coupling_size_MHz": 6.35, "highest_NQR_line_MHz": 3.27}}}, "structure": {"cell": {"a": 8, "c": 19.24}, "sites": [["Rb", "3a", 0, 0, 0], ["In", "3a", 0, 0, 0.2207], ["In", "3a", 0, 0, 0.7291], ["Np", "3a", 0, 0, 0.517], ["Cl", "9b", 0.0763, 0.3411, 0.1135], ["Cl", "9b", 0.079, 0.6737, 0.2816]], "relaxed_in": "r²SCAN+U (U = 1 eV on Np)", "starting_structure": "a calculated one from the Alexandria database"}, "ground_state": {"method": "r²SCAN+U", "program": "dft", "energy_above_hull_meV_per_atom": 60, "magnetic_order": "ferromagnetic", "kind_of_order_is_decided_in_this_method": false}, "notes_on_the_results": {"notes": ["In 10²¹ V/m², Vzz comes out as −4.23 (asymmetry 0.00) at Np. That isn't given as a value, since the f shell may be partly filled, and this calculation can't be relied on for which of its orbitals are filled.", "By Löwdin's projections, Cl1's p orbital along the axis of Vzz holds 1.79 electrons, and the two across it 1.85 each on average; Cl2's p orbital along the axis of Vzz holds 1.88 electrons, and the two across it 1.80 each on average. These counts move charge from anions to cations, so they compare only between sites with like neighbours, and to about 0.03 electron. In our tests an imbalance of under 0.2 electron followed the gradient poorly.", "Where the asymmetry is near 1, Vzz's sign and axis say little.", "The remaining notes are on the crystal's structure and ground state.", "The magnetic order is undecided, since the lowest states are too close to rank with confidence. The spins lie 7.9 Å or more apart and hardly couple, so they would be paramagnetic at all but the lowest temperatures.", "The electrons with a U may settle in several states, and this is the lowest that a search found in this cell."]}, "run_times": {"this_property": ["r²SCAN+U single point with electric field gradients (10 atoms, 128 k-points, spin-polarised): 15 s on 16 vCPUs (AMD EPYC).", "r²SCAN+U single point (10 atoms, 128 k-points, spin-polarised): 24 s on 16 vCPUs (Intel Xeon).", "Together these used 10 vCPU-minutes."]}}